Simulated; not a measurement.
{"formula": "AuZn4", "space_group": "I4/m", "property": "electric field gradients and quadrupole couplings", "method": {"name": "r²SCAN", "program": "dft", "known_error": "These runs use's own PAW data, which differ from the ground state's."}, "notes": ["The gradients are for atoms at rest. Vzz is the tensor's principal value of largest size. A coupling is the size of eQVzz/h, for the isotope's tabulated quadrupole moment Q (Stone, IAEA, INDC(NDS)-0833, 2021).", "Spin–orbit coupling is left out, which can move the gradients at and beside Au. In our tests it moved some heavy elements' by next to nothing, and Bi's in Bi₂Se₃ by over half."], "caution": "Some of these results are doubtful; see the notes after them.", "structure": {"cell": {"a": 6.182, "c": 3.83}, "sites": [["Au", "2a", 0, 0, 0], ["Zn", "8h", 0.1941, 0.4019, 0]], "relaxed_in": "r²SCAN", "starting_structure": "a calculated one from the Alexandria database"}, "values": {"sites": {"Au": {"Vzz_1e21_V_per_m2": 4.67, "asymmetry": 0.0, "Vzz_axis": "along c", "isotope": "197Au", "quadrupole_coupling_size_MHz": 61.7, "highest_NQR_line_MHz": 30.9}, "Zn": {"Vzz_1e21_V_per_m2": -1.16, "asymmetry": 0.94, "isotope": "67Zn", "quadrupole_coupling_size_MHz": 3.41, "highest_NQR_line_MHz": 0.911}}}, "ground_state": {"method": "r²SCAN", "program": "dft", "energy_above_hull_meV_per_atom": 41, "magnetic_order": "none"}, "notes_on_the_results": {"notes": ["By Löwdin's projections in the DFT code, Au's d orbitals hold 9.75 electrons, and dxy + dx²−y² − (dxz + dyz)/2 − dz² is 0.00, with z along the axis of Vzz. These counts move charge from anions to cations, so they compare only between sites with like neighbours, and to about 0.03 electron. A positive imbalance makes Vzz more positive, but uneven p orbitals, which aren't counted, often outweigh it.", "The gradient at Au is less sure than the known error says. Those of linear gold(I) were 11 to 38% too small, and those of square-planar gold(III) up to 1.9 mm/s off, most of all where the measured one is near zero.", "At Zn, a coarser mesh of k-points may change the gradient by up to a quarter, or by 0.04 × 10²¹ V/m² where it is small.", "Where the asymmetry is near 1, Vzz's sign and axis say little."]}, "run_times": {"this_property": ["r²SCAN single point with electric field gradients (5 atoms, 5,625 k-points): 35 s on 4 vCPUs (Intel Xeon).", "r²SCAN single point with electric field gradients on a coarser k-mesh as a check (5 atoms, 2,592 k-points): 31 s on 4 vCPUs (Intel Xeon).", "r²SCAN single point (5 atoms, 1,215 k-points): 16 s on 4 vCPUs (AMD EPYC).", "Together these used 5.5 vCPU-minutes."]}}